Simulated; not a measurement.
{"title": "Dissociative adsorption, on bare MgO(100): H₂ dissociates at a bond to H", "sort": "dissociative adsorption", "process": "Steps of this sort occur in chemical vapour and atomic layer deposition. These molecules and this surface are one of many combinations that were calculated for comparison, and need not be a working process.", "equation": "H₂ → H* + H*", "notation": "A star marks what is bound to the surface.", "surface": "bare MgO(100)", "molecules": ["H₂, hydrogen"], "series": [{"series": "on several surfaces: H₂ dissociates at a bond to H", "what_changes": "the surface", "here": "bare MgO(100)"}, {"series": "on bare MgO(100): HY dissociates at a bond to H", "what_changes": "the molecule HY", "here": "H₂"}], "method": {"slab": "The slab was cut from the bulk crystal, with 3 planes, of which the lowest is held. Its back is bare and relaxed. The cell has r²SCAN+rVV10's own lattice constants. For this record DFT relaxed all but the 32 held atoms of the slab's 96 (Mg₄₈O₄₈), in a periodic cell of 11.87 by 11.87 Å at 90° (1.41 nm²) that is 20 Å high.", "dft": "Plane-wave PAW DFT in our DFT code, with a cutoff of 540 eV (around which the plane waves fade out), the Γ point alone, Gaussian smearing of 0.01 eV and a dipole correction. Each gas is one molecule in a box, at the same cutoff. Structures were converged on r²SCAN+rVV10's own forces, to 0.03 eV/Å unless a doubt says otherwise, by our optimiser, in which a learned potential only chooses the next point. Each energy is then a single point with a search for lower electronic states, magnetic ones included. The values in HSE06-D3(BJ), rev-vdW-DF2, RPBE and ωB97M-V are such single points on r²SCAN+rVV10's structures, and not those methods' own minima or saddles. RPBE has no dispersion term, so can put a state that dispersion binds, as it does a large adsorbed molecule, far too high.", "search": "Paths were searched with the potential PET-MAD (PET-MAD-S 1.6, learned from r²SCAN without spin), with D3(BJ) added. From 1 choice of reacting atoms it relaxed 160 poses with the bonds half made, tried to climb from 1 of them to saddles, and drove the bonds from 52 other starts, and found 52 paths, repeats included. A second learned potential made 65 further searches for saddles and relaxed 200 poses of the adsorbed gas. One of the lowest paths was then tried in DFT. A lower path, or another reaction altogether, may exist. Any barrier between the gas and the path's start wasn't searched for in DFT.", "zero_point_terms": "They are harmonic, from the vibrations of 12 atoms at and around the reacting bonds, with all the others held. Each is for r²SCAN+rVV10's own states, and needn't suit a method whose value is between others.", "warnings": "The optimiser's points go through the program's interface for dynamics, which can warn of a trajectory's energy whenever the search jumps to an unrelated structure. A real change of electronic state at a given structure shows against its single point, and is then listed as a doubt."}, "known_errors": ["This sort of step missed our check against measurements. Against 2 measured activation energies of water's and methanol's sticking on Si(001), with zero-point terms added, r²SCAN+rVV10 was off by 0.45 eV on average (123% of their mean size), and too low in each. On the same structures the error was 0.27 eV (74%) in HSE06-D3(BJ), 0.33 eV (92%) in rev-vdW-DF2, 0.15 eV (40%) in RPBE. An apparent activation energy of sticking is only a rough measure of the saddle's energy from the gas. No precursor was checked.", "In 97 random steps of this kind, searched with one potential, a second search with twice the tries found a path more than 0.1 eV lower, or one with no barrier, in 16, where barriers averaged 0.9 eV. Three slower ones hadn't ended, and neither search can find a mechanism that wasn't among its routes.", "On our structures, mostly of non-metals, VASP's single points repeated 133 of r²SCAN+rVV10's barriers to 0.008 eV on average (1% of their mean size), and 159 reaction energies to 0.012 eV (1%). A finer k-mesh moved such values by under 0.01 eV on average (under 1%), and by 0.17 eV at most.", "Energies are electronic ones, extrapolated to no smearing, with no zero-point, thermal or entropy terms and no spin–orbit coupling. They hold for this slab and coverage, and the slab's size wasn't varied for this case."], "reacting_bonds": {"site_and_mechanism": "with the molecule's H brought to an O atom bonded to five Mg, and its H to a Mg atom bonded to five O, across the bond between those", "bonds_to_form": ["H98–O90", "H97–Mg74"], "bonds_to_break": ["H98–H97"], "bonds_free_to_break_or_stay": ["O90–Mg74"]}, "outcome": "No stable product was found. The atoms were dragged into the product's bonding, and fell out of it when they were let go.", "values": [{"quantity": "barrier", "definition": "No saddle was found, in r²SCAN+rVV10. The other methods didn't test that.", "eV": null}, {"quantity": "adsorption energy", "definition": "The energy of the path's start less that of the reactants apart. It's negative where the gas binds, before it reacts. Only places near the reacting sites were searched.", "eV": {"r²SCAN+rVV10": -0.08, "HSE06-D3(BJ)": -0.11, "rev-vdW-DF2": -0.05, "RPBE": 0.05, "ωB97M-V": -0.09}, "agreement": "The slab's 4 methods with dispersion agree on the sign, and span 0.06 eV. RPBE, without dispersion, has the opposite sign to r²SCAN+rVV10.", "zero_point_term_to_add_eV": {"r²SCAN+rVV10": 0.08}}], "states": {"about": "All of these are r²SCAN+rVV10's, unless a key names another method. An atom's number is its place in the cell, and a bonded neighbour is any atom within about 1.3 times the sum of the covalent radii, which at a saddle can be a mere contact. Energies count from the surface before the step, with any arriving gas far away. Stiff vibrations are the harmonic ones above 1300 cm⁻¹, of the atoms around the reacting bonds alone. A slab's gap and edges are those of the whole thin slab at its k-points, surface states and underside included, so they aren't the material's own. Where a molecule has no bound empty level, its LUMO is a state of its box. The dipole is the whole cell's, and is positive where its positive end is on top.", "in_order": [{"state": "the surface before the step", "is": "a minimum", "lengths_Å": {"O90–Mg74": 2.1}, "bonded_neighbours_Å": {"Mg74": "O58 2.08, O90 2.10, O89 2.10, O85 2.10, O86 2.10", "O90": "Mg74 2.10, Mg79 2.10, Mg78 2.10, Mg75 2.10, Mg42 2.12"}, "bader_charges_e": {"Mg74": 1.74, "O90": -1.74}, "gap_eV": {"r²SCAN+rVV10": 4.09, "HSE06-D3(BJ)": 4.89}, "band_edges_from_the_vacuum_eV": {"r²SCAN+rVV10": {"highest_filled": -5.45, "lowest_empty": -1.36}, "HSE06-D3(BJ)": {"highest_filled": -6.1, "lowest_empty": -1.22}}, "dipole_e_Å": 0.0}, {"state": "the arriving gas", "is": "a molecule of H₂", "lengths_Å": {"H98–H97": 0.74}, "stiff_vibrations_per_cm": [4432], "bonded_neighbours_Å": {"H97": "H98 0.74", "H98": "H97 0.74"}, "bader_charges_e": {"H97": 0.0, "H98": 0.0}, "homo_lumo_gap_eV": {"r²SCAN+rVV10": 10.91, "HSE06-D3(BJ)": 11.49}}, {"state": "the path's start", "is": "a minimum", "energy_eV": -0.08, "lengths_Å": {"H98–O90": 2.73, "H97–Mg74": 2.66, "H98–H97": 0.75, "O90–Mg74": 2.1}, "stiff_vibrations_per_cm": [4340], "bonded_neighbours_Å": {"Mg74": "O58 2.09, O85 2.10, O89 2.10, O86 2.10, O90 2.10", "O90": "Mg79 2.10, Mg75 2.10, Mg78 2.10, Mg74 2.10, Mg42 2.12", "H97": "H98 0.75", "H98": "H97 0.75"}, "bader_charges_e": {"Mg74": 1.75, "O90": -1.73, "H97": -0.01, "H98": 0.0, "sum over the atoms from the gas": -0.02}, "gap_eV": {"r²SCAN+rVV10": 4.12, "HSE06-D3(BJ)": 4.92}, "dipole_e_Å": 0.04}, {"state": "the path's end", "is": "no minimum, but the point to which the atoms were dragged", "energy_eV": 0.85, "lengths_Å": {"H98–O90": 1.15, "H97–Mg74": 1.96, "H98–H97": 1.16, "O90–Mg74": 2.32}}]}, "structures": {"about": "Positions in Å of the reacting groups and the atoms that hold them, with the vacuum along +z. The slab is periodic in its plane, so two bonded atoms may be printed a cell apart. The minima and saddles are r²SCAN+rVV10's.", "the path's start": "Mg42 7.40 4.44 8.12; O58 5.91 2.96 8.12; Mg74 5.91 2.96 10.22; Mg75 5.91 5.93 10.20; Mg78 8.88 2.96 10.20; Mg79 8.88 5.93 10.20; O85 4.43 1.47 10.24; O86 4.43 4.44 10.24; O89 7.40 1.47 10.24; O90 7.40 4.44 10.25; H97 5.99 2.96 12.88; H98 6.47 3.48 12.63"}, "run_times": ["search for the step's paths with the learned potential PET-MAD and D3(BJ) (98 atoms): 1,200 s on 16 vCPUs (AMD EPYC).", "first guesses at the step's saddles with the learned potential PET-MAD and D3(BJ) (98 atoms): 154 s on 16 vCPUs (AMD EPYC).", "searches for saddles and their ends with a learned potential, and not DFT, 2 runs (98 atoms): 3 to 60 s each on one shared H100.", "relaxations with a learned potential, and not DFT, 2 runs (98 atoms): 13 to 26 s each on one shared H100.", "checks of the proposed structures with the learned potential PET-MAD and D3(BJ) (98 atoms): 27 s on 8 vCPUs (Intel Xeon).", "r²SCAN+rVV10 relaxation in our DFT code, with the learned potential PET-MAD choosing the steps, 3 runs (96 to 98 atoms): 42 to 52 s each on 16 vCPUs (Intel Xeon).", "r²SCAN+rVV10 single point in our DFT code, with a search for lower electronic states, 5 runs (96 to 98 atoms): 43 to 126 s each on 16 vCPUs (AMD EPYC, Intel Xeon).", "r²SCAN+rVV10 relaxation of a molecule in our DFT code, with the learned potential PET-MAD choosing the steps (2 atoms): 12 s on 8 vCPUs (AMD EPYC).", "r²SCAN+rVV10 single point of a molecule in our DFT code, with a search for lower electronic states (2 atoms): 14 s on 8 vCPUs (AMD EPYC).", "r²SCAN+rVV10 search for saddles and their ends in our DFT code, with the learned potential PET-MAD choosing the steps (98 atoms): 1,108 s on 16 vCPUs (Intel Xeon).", "search for the lowest product with the learned potential PET-MAD and D3(BJ) (98 atoms): 227 s on 16 vCPUs (AMD EPYC).", "rev-vdW-DF2 single point of a molecule in our DFT code, with a search for lower electronic states (2 atoms): 13 s on 8 vCPUs (AMD EPYC).", "RPBE single point of a molecule in our DFT code, with a search for lower electronic states (2 atoms): 9 s on 8 vCPUs (AMD EPYC).", "HSE06-D3(BJ) single point of a molecule in our DFT code, with a search for lower electronic states (2 atoms): 14 s on 8 vCPUs (AMD EPYC).", "ωB97M-V single point of a molecule in our DFT code, with a search for lower electronic states (2 atoms): 34 s on 8 vCPUs (AMD EPYC).", "rev-vdW-DF2 single point in our DFT code, with a search for lower electronic states, 2 runs (96 to 98 atoms): 28 to 48 s each on 16 vCPUs (AMD EPYC, Intel Xeon 6975P-C).", "RPBE single point in our DFT code, with a search for lower electronic states, 2 runs (96 to 98 atoms): 25 to 40 s each on 16 vCPUs (AMD EPYC, Intel Xeon).", "HSE06-D3(BJ) single point in our DFT code, with a search for lower electronic states, 2 runs (96 to 98 atoms): 15 to 21 s each on one H100.", "ωB97M-V single point in our DFT code, with a search for lower electronic states, 2 runs (96 to 98 atoms): 22 to 27 s each on one H100.", "r²SCAN+rVV10 force constants by finite differences in our DFT code (2 atoms): 28 s on 8 vCPUs (AMD EPYC).", "r²SCAN+rVV10 force constants by finite differences in our DFT code, 2 runs (96 to 98 atoms): 399 to 720 s each on 16 vCPUs (AMD EPYC, Intel Xeon)."]}